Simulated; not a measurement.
{"formula": "Sr2TaNb4O9", "space_group": "P4/mmm", "property": "optical response and colour of a metal", "method": {"name": "r²SCAN", "program": "dft", "known_error": "In our tests on 21 metals, its reflectance near 633 nm missed the measured one by 4 percentage points in the median, but by 19 to 28 in copper, TiN and AuAl₂, and in an earlier test by 38 in VN."}, "notes": ["The spectrum is that of independent particles, without local fields or spin–orbit coupling. The free electrons' damping isn't calculated, but taken as 0.1 eV. The transitions between bands are smeared by 0.1 eV, and their lifetimes, which would smooth peaks and dips, are left out.", "A reflectance is a flat surface's at normal incidence, and the colour is that of its mirror reflection in daylight. They and ε are means over polarisations. The film is free-standing and has that mean ε, and the sunlight is AM1.5G. The sphere is far smaller than the wavelength, and a value for a range is a mean over photon energy. The dip is the lowest clear local minimum from 390 to 750 nm, and its place is only rough.", "Correlation, which makes the electrons of a narrow d band heavier, is left out, so the real plasma energies are probably lower.", "The lowest plasmon is taken as the first energy at which ε₁ rises through zero with an ε₂ under 2, or under 5 if that zero is sharp. The strongest peak of energy loss can lie far higher."], "structure": {"cell": {"a": 4.147, "c": 12.057}, "sites": [["Sr", "2g", 0, 0, 0.1751], ["Ta", "1c", 0.5, 0.5, 0], ["Nb", "2e", 0, 0.5, 0.5], ["Nb", "2h", 0.5, 0.5, 0.3362], ["O", "1b", 0, 0, 0.5], ["O", "2f", 0, 0.5, 0], ["O", "2h", 0.5, 0.5, 0.1603], ["O", "4i", 0, 0.5, 0.3225]], "relaxed_in": "r²SCAN", "starting_structure": "a calculated one, made by putting other elements into a structure from the Materials Project or the Crystallography Open Database and relaxing it with the learned potential PET-OMat"}, "values": {"unscreened_plasma_energy_of_free_electrons_eV": 3.03, "least_unscreened_plasma_energy_over_polarisations_eV": 0.91, "polarisation_of_plasmon_and_onset": "across c", "lowest_plasmon_eV": 2.52, "interband_onset_eV": 0.65, "width_of_clear_window_above_plasmon_eV": 0.0, "reflectance_percent": {"450 nm": 23, "550 nm": 39, "633 nm": 31, "650 nm": 31}, "permittivity_at_633_nm": {"ε1": 4.0, "ε2": 7.4}, "dip_in_reflectance": {"wavelength_nm": 470, "reflectance_percent": 23}, "interband_ε2": {"0.5 eV": 1.1, "0.75 eV": 3.2, "1 eV": 6.2, "1.25 eV": 11, "1.5 eV": 14, "2 eV": 7.8, "3 eV": 5.5, "5 eV": 3.7}, "colour_CIELAB": {"L*": 67, "a*": -12, "b*": 18, "C*": 21}, "sunlight_absorbed_by_an_opaque_piece_percent": 62, "daylight_through_a_10_nm_film_percent": 48, "width_of_hyperbolic_range_eV": 0.49, "absorption_of_a_small_sphere_in_water_um2_per_um3": {"400 to 700 nm": 20, "700 to 1350 nm": 8.0}, "mean_interband_ε2_from_800_to_2500_nm": 7.4}, "ground_state": {"method": "r²SCAN", "program": "dft", "energy_above_hull_meV_per_atom": 8, "magnetic_order": "none"}, "notes_on_the_results": {"notes": ["The free electrons' plasma energy is 3.03 eV (3.7 across c and 0.9 along c). The plasmon is given for light polarised across c, where the crystal conducts best. That polarisation's ε₁ first rises through zero at 0.87 eV, but with an ε₂ of 5.0 that is too damped to count as a plasmon. With such a loss a zero counts only if its width is under a fifth of its energy, and this one's width is 0.19 eV, which depends on the assumed damping. The lowest zero that is sharp, or has little loss, is the plasmon at 2.52 eV. By axis, the lowest plasmons are: 2.52 eV (a zero at 0.87 eV is too damped) across c and none under 8 eV (a zero at 0.21 eV is too damped) along c.", "Up to 8 eV, the mean ε₂ of the transitions between bands has local peaks of 14 at 1.5 eV, 6.9 at 3.2 eV and 6.8 at 6.0 eV. For light polarised across c, the ε₂ of the transitions between bands first reaches 1 at 0.65 eV. It is over 1 at the plasmon, so no clear window, in which it would stay under 1, opens there.", "Between 0.5 and 5 eV, a small sphere of it in water absorbs with its most prominent peak at 2.45 eV, where its cross-section for each volume is 36 μm² per μm³ and ε is −1.5 + 4.5i for the polarisation that absorbs most. The sphere's plasmon needs ε₁ near −3.5 and a small ε₂.", "From 0.3 eV, the lowest energy that is looked at, to 0.79 eV the crystal is hyperbolic: ε₁ is negative for one polarisation and positive for another, and in both larger in size than ε₂. The loss matters least at 0.49 eV, where ε is −39 + 11i across c and 16 + 2.8i along c. Its upper end is set by the negative ε₁, and just beyond it ε is −4.2 + 4.6i across c."]}, "run_times": {"this_property": ["r²SCAN single point with independent-particle optics (16 atoms, 288 k-points, 101 empty bands, k·p interpolation between the k-points): 43 min on 4 vCPUs (AMD EPYC)."]}}